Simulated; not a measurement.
{"formula": "AgHg2GaS4", "space_group": "I-42m", "property": "point defect", "of": {"defect": "Li on Hg's site"}, "method": {"name": "r²SCAN supercell at one k-point, searched from several starting structures in PBEsol, corrected for its size, and set against HSE06's band edges", "program": "VASP 6.6.1, with our DFT code for the band edges and the permittivity, and pydefect 0.10.1 for the correction", "known_error": "Twenty-four acceptors' levels were 0.26 eV from measured ones on average, and mostly too deep, and localised holes were up to 0.8 eV too deep; formation energies were 0.5 eV off for Schottky and Frenkel pairs, nearly all in halides, and a like calculation of neutral oxygen vacancies was 0.8 eV off."}, "notes": ["Charges from +1 to −1 were calculated, in a supercell of 48 atoms whose images lie 10.8 Å apart. There, at one mean-value k-point, away from Γ, VASP relaxed nine defect structures with PBEsol, and then, with r²SCAN, the best at each charge that the defect held. A relaxation stops, often at its first step in the second functional, once it is predicted to gain under 4 meV more in the first or 8 meV in the second, and that gain is counted. One that runs out of steps may have up to 50 meV left. The size correction (after Kumagai and Oba) uses a static permittivity of 13.5 to 19.1 by axis, from our DFT code's perturbation theory with r²SCAN. That functional gives this crystal a direct gap of only 0.53 eV, so the permittivity is a rough one, from a coarse k-mesh that avoids the points of high symmetry.", "The remaining notes are on the crystal's structure and ground state.", "r²SCAN puts Cu's and Ag's filled d levels too high, so such a compound's gap is typically 0.6 to 1.1 eV too narrow, and can close."], "caution": "Some of these results are doubtful; see the notes after them.", "structure": {"cell": {"a": 5.841, "c": 11.124}, "sites": [["Ag", "2a", 0, 0, 0], ["Hg", "4d", 0, 0.5, 0.25], ["Ga", "2b", 0, 0, 0.5], ["S", "8i", 0.2304, 0.2304, 0.3856]], "relaxed_in": "r²SCAN", "starting_structure": "a calculated one, made by putting other elements into a structure from the Materials Project or the Crystallography Open Database and relaxing it with the learned potential PET-OMat"}, "values": {"host_band_gap_eV": 1.19, "stable_charges": [1, 0, -1], "transition_levels": [{"charges": "+1/0", "above_valence_band_eV": 0.04, "below_conduction_band_eV": 1.15}, {"charges": "0/-1", "above_valence_band_eV": 0.16, "below_conduction_band_eV": 1.03}], "formation_energy_with_fermi_level_at_valence_band_top_eV": {"+1": 0.73, "0": 0.77, "-1": 0.93}, "formation_energy_with_fermi_level_in_mid_gap_eV": 0.34, "growth_for_these_energies": {"favours_the_defect": "most", "chemical_potentials_from_elements_at_0_K_eV": {"Li": -2.43, "Hg": -0.45}, "in_equilibrium_with": ["the phases into which the crystal would decompose, in its place", "solid HgS from the Materials Project", "solid AgGaS₂ from the Materials Project", "solid AgS₂ (structure by analogy)", "solid Ag₂HgS₂ from Alexandria", "solid LiAgGa₂S₄ from OQMD"]}, "unpaired_electrons": {"+1": 0, "0": 1, "-1": 0}}, "ground_state": {"method": "r²SCAN", "program": "our DFT code", "energy_above_hull_meV_per_atom": 18, "magnetic_order": "none"}, "notes_on_the_results": {"notes": ["Aligned by the mean electrostatic potential, HSE06's valence-band top lies 0.43 eV below r²SCAN's, and its conduction-band bottom 0.24 eV above r²SCAN's, whose gap is 0.52 eV with the supercell's settings. These values leave out spin–orbit coupling, which hardly changes the ground state's gap. Unless it is said below, a deep level stays put while those edges move, so its depth changes by that edge's shift.", "At the level (0/−1) the hole is localised on and around one Ag (one with 4 S neighbours), though it is at the point of spreading. Its energy is taken from the orbital that it empties, in the distorted cell with that orbital filled, since r²SCAN would spread it out, and moves with the valence-band top from r²SCAN to HSE06. In our tests holes that spread this far over their neighbours came out 0.2 to 0.3 eV too deep in a cell of the usual size. So this acceptor may really be shallow.", "At a charge of −1, it has 4 S at 2.45 Å, where Hg had 4 S at 2.56 Å. At a charge of +1, it has 4 S at 2.34 to 2.46 Å, where Hg had 4 S at 2.56 Å, and lies 0.5 Å off the site, and 2 S atoms have moved 1.0 to 1.1 Å off their sites, and two S have formed a bond of 2.12 Å. At a charge of 0 the defect has the localised hole. 32% of its orbital is on one Ag, with 35% in all on four S nearby. The Ag's 4 bonds to S, of 2.54 to 2.59 Å, change by between −0.06 and +0.01 Å. Farther out, one Hg at 3.88 Å moves most, by 0.17 Å outwards.", "These energies put the crystal 18 meV per atom above its competing phases of other formulas, which is within the functional's error, so it is taken as level with them, which narrows the chemical potentials' range or fixes them.", "The following capture's numbers are only for information, and aren't settled, since the carrier is loosely trapped, and in GaN such a one's emission came out 0.8 eV too low. At a charge of 0 the defect can capture an electron from the conduction-band bottom, which frees 1.03 eV. The atoms then move, by 2.9 amu^½ Å in mass-weighted distance, and give 0.28 eV to phonons, so the emission peaks at 0.75 eV. Of that relaxation, 0.12 eV is the correction for the cell's size, mostly for the ions' polarisation beyond it. The motion and its forces are only those within the cell. By the forces that set off that motion, the phonons' mean energy is 27 meV, and so the Huang–Rhys factor is 10. That makes the band 0.21 eV wide at half its height in the cold, and 0.30 eV at 300 K. The two states' parabolas cross 0.50 eV up, which is the classical barrier to capture without light. Any error in HSE06's gap passes into these energies.", "With the Fermi level less than 0.26 eV below the conduction-band bottom its energy is below zero, so it would form until it had pushed the Fermi level back.", "The level (+1/0) lies so near the valence-band top that the charge +1 may not be stable. The charge 0 is stable by only 0.06 eV, which is within this method's error, so it may not be stable at all. This Li has no valence electron left to give once the defect's charge is −1, so at +1 the further holes are on the host's atoms. Only the nearest neighbours are listed, so longer bonds may be left out."]}, "run_times": {"this_property": ["Our DFT code, HSE06 single point with band energies (8 atoms, 75 k-points, bands at 1 k-point): 32 s on 16 vCPUs (AMD EPYC).", "Our DFT code, r²SCAN single point with band energies (8 atoms, 5×5×5 k-mesh, bands at 4 k-points): 8 s on 4 vCPUs (AMD EPYC).", "Our DFT code, r²SCAN DFPT permittivity and Born charges with their ground state (8 atoms, 75 k-points): 8.0 min on 4 vCPUs (AMD EPYC).", "Our DFT code, r²SCAN DFPT Γ-point phonons with their ground state (8 atoms, 75 k-points): 7.8 min on 16 vCPUs (AMD EPYC).", "pydefect, finite-size charge corrections, 11 runs: 2 to 4 s each on 4 vCPUs, summing to 24 s.", "Its runs, timed or not, include those on the perfect crystal, and any on an element, but not those behind its hull of competing phases."]}}